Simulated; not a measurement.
{"kind": "a ferroelectric domain wall's energy and its barrier to moving", "material": "BeO", "phase": "wurtzite (P6₃mc), whose non-polar parent has flat hexagonal layers. That phase is assumed, and needn't be the stable one, nor switch in practice", "condition": "a bulk crystal strained across its polar axis, by −4% in both directions, with c relaxed, as in a film", "wall": "180° wall on (11-20), the armchair inversion boundary", "method": "Plane-wave PAW DFT at 0 K, with no applied field and no zero-point energy, in our DFT code, whose builds are named with the runs below. The main method is r²SCAN+rVV10, on whose forces the structures were relaxed. The periodic cell has 60 sites and two walls, and is 19 Å long. Its first two vectors are the single domain's, and its third was free, under that domain's own stress, so that the energies are enthalpies. The two domains were joined at a plane and relaxed, from 3 starts. The learned potential PET-MAD then relaxed 15 shaken or shifted copies of one wall, and found no other low form that passed our tests. The step is a climbing elastic band of 7 images, on which one wall moves by 1.29 Å to its next like place, everywhere at once. PET-MAD relaxed 4 starting paths, and DFT 1 of them, with steps that the potential proposed. All that was done again in r²SCAN and PBEsol, each from its own relaxed crystal. The values in LDA and HSE06 are single points on the main method's structures, stretched to each one's own lattice, which tend to agree better than separate relaxations would. Our DFT code's energies are on a 4×4×1 k-mesh through Γ, where the relaxations had it shifted, at a cutoff of 540 eV (510 in HSE06). Its search for lower electronic states was on for each of those points, which were closed shells, without spin. A real wall moves far more easily, by small nuclei and with the help of heat.", "numerical_checks": "In a few early wurtzites and PbTiO₃, VASP's wall energies and barriers on the same structures lay within 3% of these. In 19 walls a search three times as wide changed no energy by over 0.1%, and lowered no barrier by over 3.4 mJ/m² (7%). In short cells of 17 wurtzites and PbTiO₃ the RPA's wall energies lay 3 to 14% over r²SCAN's, and its barriers within 9%. In AgI, CuI and CuBr its energies were 25 to 290% higher, and its barriers up to 41%. In nine fluorites its energies lay within 3%, but for the Pbca wall's, which were about 10 mJ/m² (35 to 71%) lower, and its barriers were up to 54% higher. In longer cells GaN's values moved by under 1%, and the energy and barrier of PbTiO₃'s 90° wall by 1.5 and 11%.", "series": ["The 180° wall on (11-20), the armchair inversion boundary, in bulk BeO that is strained across its polar axis, changing the biaxial strain"], "lab_check": "No measured barrier or binding energy was found, nor any directly measured wall energy, so those are unchecked. The main method met five of six marks on walls' structure and gap, which were set beforehand. At GaN's (10-10) wall one domain's Ga layers lie 7.5 pm along c from the other's N layers, against a measured 8 ± 1 (7% less), and the wall expands by 4.7 pm, against 0 ± 4, which is the miss (1.7% of the planes' spacing; Labat et al., doi:10.1021/acsnano.5b03857). That plane is lower than (11-20), as is seen. The gap there is unchanged within 0.4%, where luminescence suggests a fall of 0.55% (arXiv:1607.04036). That met its mark only barely, so small changes of a gap shouldn't be trusted. In GaN with 31% Sc, the steps between facing columns are 2% larger for the metals, and 15% smaller for N, than those imaged in a film that its authors modelled at that share (arXiv:2312.08645).", "wall_energy_mJ_per_m2": {"r²SCAN+rVV10": 314.6, "r²SCAN": 293.1, "PBEsol": 309.8, "LDA": 346.9, "HSE06": 285.4}, "barrier_to_one_step_mJ_per_m2": {"r²SCAN+rVV10": 388.4, "r²SCAN": 382.0, "PBEsol": 374.6, "LDA": 411.2, "HSE06": 385.0}, "agreement": "The methods agree on the sign of the wall's energy, and span 18% of the largest value. The methods agree on the sign of the barrier, and span 9% of the largest value.", "frame": "The wall lies in the xy plane, with the domain A above it and B below, and a step moves it upwards, so that B grows. From the non-polar parent, A's cations are shifted against its anions towards +x, and B's towards −x, and at a 90° wall both towards +z as well. A row is a line of atoms along x.", "in_r²SCAN+rVV10": {"single_domain": {"lattice_Å": {"a": 2.58, "c": 4.422}, "tensile_stress_GPa": {"a": -26.8, "c": 0.0}, "change_of_polarisation_as_the_wall_passes_by_Berry_phases_µC_per_cm2": 275.4}, "expansion_across_the_wall_pm": 2, "offset_of_A's_cation_lattice_from_B's_along_x_and_y_pm": [74, 0], "rows_across_the_wall": {"columns": "element, height above the wall (Å), shift along x (Å) from the middle of its three anions in the basal plane and the two along c", "rows": ["Be -4.5 -0.568", "Be -4.5 -0.568", "Be -3.2 -0.569", "Be -3.2 -0.569", "Be -1.9 -0.575", "Be -1.9 -0.575", "Be -0.6 -0.487", "Be -0.6 -0.487", "Be 0.6 0.487", "Be 0.6 0.487", "Be 1.9 0.575", "Be 1.9 0.575", "Be 3.2 0.569", "Be 3.2 0.569", "Be 4.5 0.568", "Be 4.5 0.568"]}, "bonds_and_charges": {"about": "An ion's neighbours are the counter-ions within 1.27 times the mean of its three shortest bonds.", "in_a_domain": {"Be": {"ions_by_number_of_neighbours": {"4": 2}, "shortest_mean_longest_bond_Å": [1.594, 1.606, 1.643], "least_and_most_Bader_charge": [1.75, 1.75]}, "O": {"least_and_most_Bader_charge": [-1.75, -1.75]}}, "within_2.9_Å_of_the_wall": {"Be": {"ions_by_number_of_neighbours": {"4": 8}, "shortest_mean_longest_bond_Å": [1.559, 1.596, 1.646], "least_and_most_Bader_charge": [1.75, 1.75]}, "O": {"least_and_most_Bader_charge": [-1.75, -1.75]}}, "the_same_at_the_top_of_the_step": {"Be": {"ions_by_number_of_neighbours": {"3": 1, "4": 9}, "shortest_mean_longest_bond_Å": [1.528, 1.593, 1.702], "least_and_most_Bader_charge": [1.75, 1.76]}, "O": {"least_and_most_Bader_charge": [-1.76, -1.74]}}}, "step": {"wall's_area_in_the_cell_Å2": 19.8, "images'_energies_meV": [0, 181, 418, 479, 391, 479, 421, 184, 0], "share_of_the_step's_dipole_by_formal_charges": [0.0, 0.11, 0.24, 0.33, 0.5, 0.67, 0.76, 0.89, 1.0], "furthest_move": "Be, by 0.73 Å", "order": "The cell's 2 moving rows go one after another.", "field_that_would_tilt_every_image_below_the_start_to_first_order_MV_per_cm": 40.0}}, "in_r²SCAN": {"lattice_Å": {"a": 2.583, "c": 4.428}, "tensile_stress_GPa": {"a": -26.6, "c": 0.0}, "change_of_polarisation_as_the_wall_passes_by_Berry_phases_µC_per_cm2": 274.1}, "in_PBEsol": {"lattice_Å": {"a": 2.584, "c": 4.433}, "tensile_stress_GPa": {"a": -25.2, "c": 0.0}, "change_of_polarisation_as_the_wall_passes_by_Berry_phases_µC_per_cm2": 275.1}, "band_edges": {"about": "On the k-mesh, with the potentials lined up in the middles of the domains.", "r²SCAN+rVV10": {"gap_of_a_single_domain_eV": 9.019, "gap_of_the_cell_with_walls_eV": 9.089, "shifts_of_its_valence_and_conduction_edges_eV": [-0.05, 0.02]}, "HSE06": {"gap_of_a_single_domain_eV": 10.14, "gap_of_the_cell_with_walls_eV": 10.22, "shifts_of_its_valence_and_conduction_edges_eV": [-0.05, 0.02]}}, "structure_in_r²SCAN+rVV10": {"about": "The atoms within 5.5 Å of the plane where the domains were joined, in Å.", "cell": [[4.422, 0.0, 0.0], [0.0, 4.468, 0.0], [0.0, 2.234, 19.385]], "atoms": ["Be -0.455 3.648 -4.521", "Be 1.756 0.672 -4.521", "O 0.112 0.670 -4.521", "O 2.324 3.650 -4.521", "Be -0.455 1.415 -3.232", "Be 1.756 2.906 -3.232", "O 0.112 2.904 -3.232", "O 2.323 1.416 -3.232", "Be -0.459 3.651 -1.937", "Be 1.752 0.669 -1.937", "O 0.118 0.665 -1.940", "O 2.329 3.655 -1.940", "Be -0.454 1.436 -0.683", "Be 1.758 2.884 -0.683", "O 0.112 2.889 -0.677", "O 2.323 1.431 -0.677", "Be 0.279 3.670 0.688", "Be 2.490 0.650 0.688", "O -0.286 0.655 0.682", "O 1.925 3.665 0.682", "Be 0.285 1.417 1.942", "Be 2.496 2.903 1.942", "O -0.293 2.899 1.945", "O 1.919 1.421 1.945", "Be 0.281 3.649 3.237", "Be 2.492 0.672 3.237", "O -0.287 0.671 3.237", "O 1.925 3.650 3.237", "Be 0.281 1.415 4.526", "Be 2.492 2.906 4.526", "O -0.287 2.904 4.526", "O 1.924 1.416 4.526"]}, "run_times": ["r²SCAN+rVV10 relaxation of the unit cell in our DFT code, with starts or steps proposed by the learned potential PET-MAD, and its Berry phases, 2 runs (4 atoms): 26 to 36 s each on 8 vCPUs (AMD EPYC).", "r²SCAN+rVV10 relaxations and elastic bands of a clean wall in our DFT code, with starts or steps proposed by the learned potential PET-MAD (60 atoms): 218 s on 16 vCPUs (AMD EPYC).", "r²SCAN+rVV10 single points in our DFT code, with a search for lower electronic states (60 atoms): 20 s on 16 vCPUs (AMD EPYC).", "LDA relaxation of the unit cell in our DFT code, with starts or steps proposed by the learned potential PET-MAD, and its Berry phases, 2 runs (4 atoms): 32 to 36 s each on 8 vCPUs (AMD EPYC).", "LDA single points in our DFT code, with a search for lower electronic states (60 atoms): 11 s on 16 vCPUs (AMD EPYC).", "HSE06 relaxation of the unit cell in our DFT code, with starts or steps proposed by the learned potential PET-MAD, 2 runs (4 atoms): 17 to 30 s each on 8 vCPUs (AMD EPYC).", "HSE06 single points in our DFT code, with a search for lower electronic states (60 atoms): 16 s on one H200.", "r²SCAN relaxation of the unit cell in our DFT code, with starts or steps proposed by the learned potential PET-MAD, and its Berry phases, 2 runs (4 atoms): 28 to 38 s each on 8 vCPUs (AMD EPYC).", "r²SCAN relaxations and elastic bands of a clean wall in our DFT code, with starts or steps proposed by the learned potential PET-MAD (60 atoms): 309 s on 16 vCPUs (AMD EPYC).", "r²SCAN single points in our DFT code, with a search for lower electronic states (60 atoms): 13 s on 16 vCPUs (AMD EPYC).", "PBEsol relaxation of the unit cell in our DFT code, with starts or steps proposed by the learned potential PET-MAD, and its Berry phases, 2 runs (4 atoms): 27 to 30 s each on 8 vCPUs (AMD EPYC).", "PBEsol relaxations and elastic bands of a clean wall in our DFT code, with starts or steps proposed by the learned potential PET-MAD (60 atoms): 198 s on 16 vCPUs (AMD EPYC).", "PBEsol single points in our DFT code, with a search for lower electronic states (60 atoms): 13 s on 16 vCPUs (AMD EPYC)."]}